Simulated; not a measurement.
{"material": "amorphous Y₀.₆Nb₀.₄O₁.₁₆N₀.₅ on GaN", "family": "amorphous insulators on GaN and silicon carbide", "design": {"channel": "GaN", "host": "Y", "guest": "Nb", "share": 0.4, "nitrogen": 0.3}, "what": "one periodic stack of amorphous Y₀.₆Nb₀.₄O₁.₁₆N₀.₅ and GaN(0001), with two interfaces", "formula": "Ga120Nb16Y24H18N142O52", "method": "Quenched from the melt with the learned potential PET-MAD, and partly relaxed in r²SCAN with the channel's inner planes held. The barriers use this stack's line-up, HSE06 edges for the channel, and dielectric-dependent PBE0 edges for the vibrating glass. The channel is two mirrored halves, whose backs are capped with hydrogen and face each other across a gap.", "check_against_measurements": {"summary": "Barriers for holes were compared with 18 photoemission values from three groups, mostly of simple oxides on GaN. A change of insulator within one group's values was 0.63 eV off, against 1.03 eV for predicting no change, but among the metal oxides alone it was hardly better than predicting no change. Barriers for electrons failed the same check (1.6 eV off, no better than no change), and oxynitrides, the interface's own dipole and the other properties are unchecked.", "properties": {"barrier for holes": {"bar": "missed, with an error in a change of 0.63 eV, where 0.5 was allowed and predicting no change gives 1.03", "least_change_taken_as_resolved": "0.65 eV"}}, "failed": {"barrier for electrons": "an error in a change of 1.63 eV, against a bar of 0.50 and 1.60 for predicting no change"}}, "known_limit": "Against 12 measured cases on GaN and SiC, ten of this method's conduction edges were within about 0.8 eV, as often high as low. MgO's was about 3 eV too low, and that of an oxide of Al and Ti 1.5 eV too high. So a change in the barrier for electrons between insulators was no better than predicting none.", "caveats": ["By our own rule, a cell is partly crystallised if its cations' strongest Bragg peak is over half a perfect crystal's. Glassy ones have 0.15 to 0.4 of it, and some lie between.", "The hybrid's gaps of these glasses can miss those of real films by about 2 eV either way. Silica's is 9.9 eV against a measured 8.9 (Afanas'ev and Stesmans, 2000), and MgO's barriers on GaN are 2.3 eV for holes and 0.1 for electrons, against a measured 1.2 and 2.8 (Supardan and colleagues, 2019)."], "quench_ps": 13.8, "partly_crystallised": false, "strongest_bragg_peak_of_the_cations": 0.245, "barriers_ev": {"electrons": 1.127, "holes": -0.222}, "r2scan_gap_at_one_k_point_ev": 1.556, "largest_force_left_ev_angstrom": 0.126, "structure_from_learned_potential": {"lattice_angstrom": [[9.567, 5.524, 0.0], [-9.567, 5.524, 0.0], [0.0, 0.0, 47.611]], "sites_fractional": [["Ga", 0.0115, 0.509, 0.589], ["Ga", 0.1691, 0.8343, 0.5894], ["Ga", 0.9972, 0.9968, 0.5867], ["Ga", 0.1678, 0.3354, 0.5829], ["Ga", 0.3329, 0.675, 0.5921], ["Ga", 0.3355, 0.164, 0.5917], ["Ga", 0.5019, 0.5007, 0.5909], ["Ga", 0.6664, 0.8344, 0.589], ["Ga", 0.5048, 0.0032, 0.5877], ["Ga", 0.6703, 0.3316, 0.5896], ["Ga", 0.8358, 0.6691, 0.5819], ["Ga", 0.836, 0.1618, 0.592], ["N", 0.1712, 0.6717, 0.5746], ["N", 0.3349, 0.0011, 0.5756], ["N", 0.1693, 0.1671, 0.5768], ["N", 0.3348, 0.5056, 0.5773], ["N", 0.5002, 0.8328, 0.5757], ["N", 0.501, 0.3322, 0.577], ["N", 0.6675, 0.6675, 0.5754], ["N", 0.8336, 0.9997, 0.5748], ["N", 0.6754, 0.1691, 0.5755], ["N", 0.8376, 0.5011, 0.5766], ["N", 0.003, 0.8339, 0.5738], ["N", 0.9996, 0.3344, 0.5762], ["Ga", 0.1681, 0.6678, 0.5345], ["Ga", 0.3336, 0.0002, 0.5348], ["Ga", 0.168, 0.1658, 0.5342], ["Ga", 0.3353, 0.5033, 0.5349], ["Ga", 0.4994, 0.833, 0.5349], ["Ga", 0.4998, 0.3327, 0.5356], ["Ga", 0.6653, 0.6671, 0.534], ["Ga", 0.8326, 0.0004, 0.5344], ["Ga", 0.6681, 0.1666, 0.5348], ["Ga", 0.8336, 0.4982, 0.5342], ["Ga", 0.0021, 0.8343, 0.5331], ["Ga", 0.9976, 0.3326, 0.5344], ["N", 0.0, 0.5, 0.5213], ["N", 0.1667, 0.8333, 0.5213], ["N", 0.0, 0.0, 0.5213], ["N", 0.1667, 0.3333, 0.5213], ["N", 0.3333, 0.6667, 0.5213], ["N", 0.3333, 0.1667, 0.5213], ["N", 0.5, 0.5, 0.5213], ["N", 0.6667, 0.8333, 0.5213], ["N", 0.5, 0.0, 0.5213], ["N", 0.6667, 0.3333, 0.5213], ["N", 0.8333, 0.6667, 0.5213], ["N", 0.8333, 0.1667, 0.5213], ["Ga", 0.0, 0.5, 0.4802], ["Ga", 0.1667, 0.8333, 0.4802], ["Ga", 0.0, 0.0, 0.4802], ["Ga", 0.1667, 0.3333, 0.4802], ["Ga", 0.3333, 0.6667, 0.4802], ["Ga", 0.3333, 0.1667, 0.4802], ["Ga", 0.5, 0.5, 0.4802], ["Ga", 0.6667, 0.8333, 0.4802], ["Ga", 0.5, 0.0, 0.4802], ["Ga", 0.6667, 0.3333, 0.4802], ["Ga", 0.8333, 0.6667, 0.4802], ["Ga", 0.8333, 0.1667, 0.4802], ["N", 0.1667, 0.6667, 0.4668], ["N", 0.3333, 1.0, 0.4668], ["N", 0.1667, 0.1667, 0.4668], ["N", 0.3333, 0.5, 0.4668], ["N", 0.5, 0.8333, 0.4668], ["N", 0.5, 0.3333, 0.4668], ["N", 0.6667, 0.6667, 0.4668], ["N", 0.8333, 1.0, 0.4668], ["N", 0.6667, 0.1667, 0.4668], ["N", 0.8333, 0.5, 0.4668], ["N", 0.0, 0.8333, 0.4668], ["N", 1.0, 0.3333, 0.4668], ["Ga", 0.1667, 0.6667, 0.4257], ["Ga", 0.3333, 1.0, 0.4257], ["Ga", 0.1667, 0.1667, 0.4257], ["Ga", 0.3333, 0.5, 0.4257], ["Ga", 0.5, 0.8333, 0.4257], ["Ga", 0.5, 0.3333, 0.4257], ["Ga", 0.6667, 0.6667, 0.4257], ["Ga", 0.8333, 1.0, 0.4257], ["Ga", 0.6667, 0.1667, 0.4257], ["Ga", 0.8333, 0.5, 0.4257], ["Ga", 0.0, 0.8333, 0.4257], ["Ga", 1.0, 0.3333, 0.4257], ["N", 0.0, 0.5, 0.4122], ["N", 0.1667, 0.8333, 0.4122], ["N", 0.0, 0.0, 0.4122], ["N", 0.1667, 0.3333, 0.4122], ["N", 0.3333, 0.6667, 0.4122], ["N", 0.3333, 0.1667, 0.4122], ["N", 0.5, 0.5, 0.4122], ["N", 0.6667, 0.8333, 0.4122], ["N", 0.5, 0.0, 0.4122], ["N", 0.6667, 0.3333, 0.4122], ["N", 0.8333, 0.6667, 0.4122], ["N", 0.8333, 0.1667, 0.4122], ["Ga", 0.0, 0.5, 0.3711], ["Ga", 0.1667, 0.8333, 0.3711], ["Ga", 0.0, 0.0, 0.3711], ["Ga", 0.1667, 0.3333, 0.3711], ["Ga", 0.3333, 0.6667, 0.3711], ["Ga", 0.3333, 0.1667, 0.3711], ["Ga", 0.5, 0.5, 0.3711], ["Ga", 0.6667, 0.8333, 0.3711], ["Ga", 0.5, 0.0, 0.3711], ["Ga", 0.6667, 0.3333, 0.3711], ["Ga", 0.8333, 0.6667, 0.3711], ["Ga", 0.8333, 0.1667, 0.3711], ["N", 0.1667, 0.6667, 0.3577], ["N", 0.3333, 1.0, 0.3577], ["N", 0.1667, 0.1667, 0.3577], ["N", 0.3333, 0.5, 0.3577], ["N", 0.5, 0.8333, 0.3577], ["N", 0.5, 0.3333, 0.3577], ["N", 0.6667, 0.6667, 0.3577], ["N", 0.8333, 1.0, 0.3577], ["N", 0.6667, 0.1667, 0.3577], ["N", 0.8333, 0.5, 0.3577], ["N", 0.0, 0.8333, 0.3577], ["N", 1.0, 0.3333, 0.3577], ["H", 0.3333, 1.0, 0.3362], ["H", 0.1667, 0.1667, 0.3362], ["H", 0.3333, 0.5, 0.3362], ["H", 0.5, 0.8333, 0.3362], ["H", 0.6667, 0.6667, 0.3362], ["H", 0.6667, 0.1667, 0.3362], ["H", 0.8333, 0.5, 0.3362], ["H", 0.0, 0.8333, 0.3362], ["H", 1.0, 0.3333, 0.3362], ["Ga", 0.0006, 0.5018, 0.0069], ["Ga", 0.1692, 0.8367, 0.9998], ["Ga", 0.0035, 0.0002, 0.9994], ["Ga", 0.1656, 0.329, 0.9972], ["Ga", 0.3316, 0.6676, 0.9962], ["Ga", 0.3381, 0.1689, 0.9988], ["Ga", 0.4945, 0.501, 0.9978], ["Ga", 0.6659, 0.837, 0.0045], ["Ga", 0.5074, 0.0064, 0.9992], ["Ga", 0.6658, 0.3374, 0.0003], ["Ga", 0.8288, 0.6696, 0.9987], ["Ga", 0.8332, 0.1723, 0.0002], ["N", 0.1679, 0.6696, 0.0132], ["N", 0.3371, 0.0026, 0.0129], ["N", 0.1686, 0.1658, 0.0129], ["N", 0.328, 0.4995, 0.012], ["N", 0.4943, 0.834, 0.0133], ["N", 0.4989, 0.3377, 0.013], ["N", 0.6624, 0.6648, 0.0142], ["N", 0.8396, 0.0064, 0.0135], ["N", 0.6683, 0.1721, 0.0146], ["N", 0.8342, 0.5053, 0.0133], ["N", 0.9993, 0.833, 0.0128], ["N", 0.0036, 0.3356, 0.0134], ["Ga", 0.1694, 0.669, 0.0549], ["Ga", 0.3345, 0.0011, 0.054], ["Ga", 0.1674, 0.1667, 0.054], ["Ga", 0.3328, 0.5001, 0.0533], ["Ga", 0.4977, 0.8332, 0.0544], ["Ga", 0.4991, 0.3341, 0.0541], ["Ga", 0.6655, 0.665, 0.0548], ["Ga", 0.8353, 0.0015, 0.0548], ["Ga", 0.6664, 0.1668, 0.0548], ["Ga", 0.8318, 0.5007, 0.0551], ["Ga", 0.9998, 0.8333, 0.0541], ["Ga", 0.0012, 0.3319, 0.0551], ["N", 0.0, 0.5, 0.068], ["N", 0.1667, 0.8333, 0.068], ["N", 0.0, 0.0, 0.068], ["N", 0.1667, 0.3333, 0.068], ["N", 0.3333, 0.6667, 0.068], ["N", 0.3333, 0.1667, 0.068], ["N", 0.5, 0.5, 0.068], ["N", 0.6667, 0.8333, 0.068], ["N", 0.5, 0.0, 0.068], ["N", 0.6667, 0.3333, 0.068], ["N", 0.8333, 0.6667, 0.068], ["N", 0.8333, 0.1667, 0.068], ["Ga", 0.0, 0.5, 0.1091], ["Ga", 0.1667, 0.8333, 0.1091], ["Ga", 0.0, 0.0, 0.1091], ["Ga", 0.1667, 0.3333, 0.1091], ["Ga", 0.3333, 0.6667, 0.1091], ["Ga", 0.3333, 0.1667, 0.1091], ["Ga", 0.5, 0.5, 0.1091], ["Ga", 0.6667, 0.8333, 0.1091], ["Ga", 0.5, 0.0, 0.1091], ["Ga", 0.6667, 0.3333, 0.1091], ["Ga", 0.8333, 0.6667, 0.1091], ["Ga", 0.8333, 0.1667, 0.1091], ["N", 0.1667, 0.6667, 0.1225], ["N", 0.3333, 1.0, 0.1225], ["N", 0.1667, 0.1667, 0.1225], ["N", 0.3333, 0.5, 0.1225], ["N", 0.5, 0.8333, 0.1225], ["N", 0.5, 0.3333, 0.1225], ["N", 0.6667, 0.6667, 0.1225], ["N", 0.8333, 1.0, 0.1225], ["N", 0.6667, 0.1667, 0.1225], ["N", 0.8333, 0.5, 0.1225], ["N", 0.0, 0.8333, 0.1225], ["N", 1.0, 0.3333, 0.1225], ["Ga", 0.1667, 0.6667, 0.1636], ["Ga", 0.3333, 1.0, 0.1636], ["Ga", 0.1667, 0.1667, 0.1636], ["Ga", 0.3333, 0.5, 0.1636], ["Ga", 0.5, 0.8333, 0.1636], ["Ga", 0.5, 0.3333, 0.1636], ["Ga", 0.6667, 0.6667, 0.1636], ["Ga", 0.8333, 1.0, 0.1636], ["Ga", 0.6667, 0.1667, 0.1636], ["Ga", 0.8333, 0.5, 0.1636], ["Ga", 0.0, 0.8333, 0.1636], ["Ga", 1.0, 0.3333, 0.1636], ["N", 0.0, 0.5, 0.1771], ["N", 0.1667, 0.8333, 0.1771], ["N", 0.0, 0.0, 0.1771], ["N", 0.1667, 0.3333, 0.1771], ["N", 0.3333, 0.6667, 0.1771], ["N", 0.3333, 0.1667, 0.1771], ["N", 0.5, 0.5, 0.1771], ["N", 0.6667, 0.8333, 0.1771], ["N", 0.5, 0.0, 0.1771], ["N", 0.6667, 0.3333, 0.1771], ["N", 0.8333, 0.6667, 0.1771], ["N", 0.8333, 0.1667, 0.1771], ["Ga", 0.0, 0.5, 0.2182], ["Ga", 0.1667, 0.8333, 0.2182], ["Ga", 0.0, 0.0, 0.2182], ["Ga", 0.1667, 0.3333, 0.2182], ["Ga", 0.3333, 0.6667, 0.2182], ["Ga", 0.3333, 0.1667, 0.2182], ["Ga", 0.5, 0.5, 0.2182], ["Ga", 0.6667, 0.8333, 0.2182], ["Ga", 0.5, 0.0, 0.2182], ["Ga", 0.6667, 0.3333, 0.2182], ["Ga", 0.8333, 0.6667, 0.2182], ["Ga", 0.8333, 0.1667, 0.2182], ["N", 0.1667, 0.6667, 0.2316], ["N", 0.3333, 1.0, 0.2316], ["N", 0.1667, 0.1667, 0.2316], ["N", 0.3333, 0.5, 0.2316], ["N", 0.5, 0.8333, 0.2316], ["N", 0.5, 0.3333, 0.2316], ["N", 0.6667, 0.6667, 0.2316], ["N", 0.8333, 1.0, 0.2316], ["N", 0.6667, 0.1667, 0.2316], ["N", 0.8333, 0.5, 0.2316], ["N", 0.0, 0.8333, 0.2316], ["N", 1.0, 0.3333, 0.2316], ["H", 0.3333, 1.0, 0.2531], ["H", 0.1667, 0.1667, 0.2531], ["H", 0.3333, 0.5, 0.2531], ["H", 0.5, 0.8333, 0.2531], ["H", 0.6667, 0.6667, 0.2531], ["H", 0.6667, 0.1667, 0.2531], ["H", 0.8333, 0.5, 0.2531], ["H", 0.0, 0.8333, 0.2531], ["H", 1.0, 0.3333, 0.2531], ["O", 0.8076, 0.7692, 0.7361], ["O", 0.5321, 0.0375, 0.9604], ["O", 0.9915, 0.3019, 0.6895], ["N", 0.6805, 0.8574, 0.6282], ["O", 0.3951, 0.354, 0.8265], ["Nb", 0.3124, 0.9617, 0.7049], ["O", 0.8279, 0.3539, 0.9101], ["Y", 0.9032, 0.7069, 0.6999], ["O", 0.3053, 0.6552, 0.9583], ["O", 0.1754, 0.8425, 0.9613], ["N", 0.4097, 0.8499, 0.8082], ["O", 0.6835, 0.3197, 0.6281], ["O", 0.1505, 0.1072, 0.8537], ["Y", 0.7437, 0.9072, 0.8719], ["O", 0.5229, 0.0313, 0.6258], ["O", 0.1303, 0.6696, 0.8478], ["Y", 0.1114, 0.867, 0.8675], ["Y", 0.5027, 0.8763, 0.6559], ["Y", 0.3537, 0.9736, 0.9344], ["O", 0.2551, 0.2962, 0.7486], ["O", 0.6992, 0.5195, 0.7093], ["N", 0.9425, 0.0919, 0.724], ["N", 0.1576, 0.2909, 0.9576], ["Y", 0.0482, 0.2336, 0.8692], ["O", 0.5009, 0.7578, 0.7389], ["Y", 0.9278, 0.5965, 0.8162], ["O", 0.8396, 0.5259, 0.8591], ["Y", 0.0051, 0.7997, 0.9334], ["Nb", 0.6516, 0.692, 0.9453], ["O", 0.8776, 0.0453, 0.8387], ["Nb", 0.7202, 0.598, 0.8744], ["O", 0.066, 0.2451, 0.8005], ["O", 0.0583, 0.0772, 0.6703], ["N", 0.3272, 0.1351, 0.6322], ["O", 0.6232, 0.0257, 0.8585], ["N", 0.3423, 0.1632, 0.9577], ["Y", 0.3739, 0.2194, 0.8627], ["Nb", 0.8302, 0.9457, 0.6514], ["O", 0.3637, 0.9541, 0.7432], ["O", 0.3371, 0.9987, 0.8537], ["O", 0.8342, 0.385, 0.7925], ["Y", 0.8547, 0.1933, 0.8096], ["N", 0.0666, 0.9894, 0.7686], ["Nb", 0.531, 0.5336, 0.8174], ["Y", 0.5579, 0.9575, 0.7638], ["N", 0.6178, 0.1155, 0.7987], ["N", 0.6834, 0.5116, 0.8068], ["O", 0.6832, 0.8342, 0.9149], ["O", 0.5437, 0.1615, 0.9105], ["Y", 0.2238, 0.4255, 0.7785], ["O", 0.8789, 0.7766, 0.8854], ["O", 0.2029, 0.5074, 0.7355], ["Y", 0.5849, 0.5436, 0.6683], ["Y", 0.5238, 0.3657, 0.9278], ["Y", 0.8406, 0.0212, 0.9402], ["O", 0.9747, 0.5806, 0.674], ["O", 0.0993, 0.7234, 0.9031], ["Y", 0.7034, 0.2715, 0.8723], ["O", 0.7224, 0.9849, 0.6795], ["O", 0.7317, 0.2524, 0.6821], ["O", 0.1305, 0.5931, 0.7922], ["Nb", 0.1951, 0.1592, 0.9382], ["N", 0.8085, 0.6859, 0.9592], ["N", 0.6318, 0.6656, 0.8502], ["N", 0.4369, 0.5496, 0.6996], ["N", 0.8283, 0.1902, 0.9612], ["O", 0.0136, 0.9955, 0.9577], ["O", 0.9839, 0.9606, 0.6247], ["O", 0.1558, 0.4378, 0.8935], ["O", 0.5479, 0.2284, 0.8347], ["Nb", 0.8997, 0.9571, 0.7527], ["O", 0.3192, 0.5484, 0.8229], ["Nb", 0.6379, 0.312, 0.7945], ["O", 0.4759, 0.5586, 0.7804], ["O", 0.7849, 0.9834, 0.7791], ["Nb", 0.8125, 0.1467, 0.7059], ["Nb", 0.4964, 0.0165, 0.8312], ["O", 0.0506, 0.5277, 0.6268], ["Y", 0.1544, 0.2479, 0.7072], ["N", 0.1335, 0.8604, 0.6809], ["Nb", 0.2583, 0.6739, 0.8204], ["Y", 0.3005, 0.1338, 0.7569], ["Y", 0.0302, 0.0223, 0.815], ["Nb", 0.7039, 0.2287, 0.9411], ["O", 0.6413, 0.5831, 0.911], ["N", 0.4694, 0.0481, 0.6795], ["N", 0.4877, 0.5191, 0.9572], ["Y", 0.5889, 0.5912, 0.7406], ["O", 0.8035, 0.7704, 0.669], ["O", 0.3265, 0.7183, 0.6294], ["N", 0.6955, 0.1401, 0.734], ["O", 0.3086, 0.2907, 0.9078], ["O", 0.5137, 0.5217, 0.6277], ["Y", 0.6055, 0.2803, 0.7145], ["Nb", 0.1496, 0.7, 0.6551], ["Y", 0.8987, 0.3537, 0.6535], ["O", 0.6709, 0.8521, 0.9663], ["O", 0.9109, 0.3151, 0.852], ["Y", 0.0202, 0.5184, 0.8855], ["O", 0.0011, 0.8148, 0.8263], ["N", 0.1387, 0.8273, 0.6281], ["Y", 0.2778, 0.4859, 0.9333], ["N", 0.5423, 0.2995, 0.7609], ["N", 0.2919, 0.1179, 0.71], ["N", 0.6696, 0.3499, 0.9608], ["O", 0.5209, 0.3233, 0.6736], ["O", 0.5838, 0.388, 0.8797], ["Nb", 0.5101, 0.1828, 0.6497], ["O", 0.906, 0.0847, 0.8976], ["Nb", 0.1486, 0.9927, 0.651], ["O", 0.8747, 0.1598, 0.6296], ["O", 0.1754, 0.9984, 0.9112], ["N", 0.3021, 0.7439, 0.6853], ["Nb", 0.3484, 0.6429, 0.7147]]}, "structure_after_r2scan": {"lattice_angstrom": [[9.567, 5.524, 0.0], [-9.567, 5.524, 0.0], [0.0, 0.0, 47.611]], "sites_fractional": [["Ga", 0.0106, 0.5068, 0.5896], ["Ga", 0.1673, 0.8317, 0.5894], ["Ga", 0.9947, 0.9939, 0.5876], ["Ga", 0.1664, 0.3337, 0.5838], ["Ga", 0.3318, 0.673, 0.5923], ["Ga", 0.3334, 0.1613, 0.5923], ["Ga", 0.5007, 0.4976, 0.5915], ["Ga", 0.6657, 0.8326, 0.59], ["Ga", 0.5033, 0.0019, 0.5879], ["Ga", 0.6691, 0.3297, 0.5905], ["Ga", 0.8355, 0.6684, 0.5827], ["Ga", 0.8354, 0.1607, 0.5923], ["N", 0.1703, 0.6695, 0.5747], ["N", 0.3333, 0.9994, 0.5756], ["N", 0.1672, 0.1647, 0.5772], ["N", 0.3342, 0.5037, 0.5774], ["N", 0.4999, 0.8318, 0.576], ["N", 0.4997, 0.3292, 0.5772], ["N", 0.6662, 0.6654, 0.5758], ["N", 0.8324, 0.9979, 0.5752], ["N", 0.6743, 0.168, 0.5757], ["N", 0.8366, 0.4997, 0.577], ["N", 0.0022, 0.8328, 0.5738], ["N", 0.9991, 0.3332, 0.5761], ["Ga", 0.168, 0.6677, 0.5347], ["Ga", 0.3335, 0.0001, 0.5351], ["Ga", 0.1677, 0.1654, 0.5347], ["Ga", 0.3351, 0.503, 0.5353], ["Ga", 0.4995, 0.833, 0.5353], ["Ga", 0.4997, 0.3322, 0.536], ["Ga", 0.6652, 0.6671, 0.5345], ["Ga", 0.8324, 0.0002, 0.5349], ["Ga", 0.6681, 0.1667, 0.5352], ["Ga", 0.8335, 0.4981, 0.5347], ["Ga", 0.0018, 0.8342, 0.5334], ["Ga", 0.9977, 0.3326, 0.5348], ["N", 0.0, 0.5, 0.5213], ["N", 0.1667, 0.8333, 0.5213], ["N", 0.0, 0.0, 0.5213], ["N", 0.1667, 0.3333, 0.5213], ["N", 0.3333, 0.6667, 0.5213], ["N", 0.3333, 0.1667, 0.5213], ["N", 0.5, 0.5, 0.5213], ["N", 0.6667, 0.8333, 0.5213], ["N", 0.5, 0.0, 0.5213], ["N", 0.6667, 0.3333, 0.5213], ["N", 0.8333, 0.6667, 0.5213], ["N", 0.8333, 0.1667, 0.5213], ["Ga", 0.0, 0.5, 0.4802], ["Ga", 0.1667, 0.8333, 0.4802], ["Ga", 0.0, 0.0, 0.4802], ["Ga", 0.1667, 0.3333, 0.4802], ["Ga", 0.3333, 0.6667, 0.4802], ["Ga", 0.3333, 0.1667, 0.4802], ["Ga", 0.5, 0.5, 0.4802], ["Ga", 0.6667, 0.8333, 0.4802], ["Ga", 0.5, 0.0, 0.4802], ["Ga", 0.6667, 0.3333, 0.4802], ["Ga", 0.8333, 0.6667, 0.4802], ["Ga", 0.8333, 0.1667, 0.4802], ["N", 0.1667, 0.6667, 0.4668], ["N", 0.3333, 1.0, 0.4668], ["N", 0.1667, 0.1667, 0.4668], ["N", 0.3333, 0.5, 0.4668], ["N", 0.5, 0.8333, 0.4668], ["N", 0.5, 0.3333, 0.4668], ["N", 0.6667, 0.6667, 0.4668], ["N", 0.8333, 1.0, 0.4668], ["N", 0.6667, 0.1667, 0.4668], ["N", 0.8333, 0.5, 0.4668], ["N", 0.0, 0.8333, 0.4668], ["N", 1.0, 0.3333, 0.4668], ["Ga", 0.1667, 0.6667, 0.4257], ["Ga", 0.3333, 1.0, 0.4257], ["Ga", 0.1667, 0.1667, 0.4257], ["Ga", 0.3333, 0.5, 0.4257], ["Ga", 0.5, 0.8333, 0.4257], ["Ga", 0.5, 0.3333, 0.4257], ["Ga", 0.6667, 0.6667, 0.4257], ["Ga", 0.8333, 1.0, 0.4257], ["Ga", 0.6667, 0.1667, 0.4257], ["Ga", 0.8333, 0.5, 0.4257], ["Ga", 0.0, 0.8333, 0.4257], ["Ga", 1.0, 0.3333, 0.4257], ["N", 0.0, 0.5, 0.4122], ["N", 0.1667, 0.8333, 0.4122], ["N", 0.0, 0.0, 0.4122], ["N", 0.1667, 0.3333, 0.4122], ["N", 0.3333, 0.6667, 0.4122], ["N", 0.3333, 0.1667, 0.4122], ["N", 0.5, 0.5, 0.4122], ["N", 0.6667, 0.8333, 0.4122], ["N", 0.5, 0.0, 0.4122], ["N", 0.6667, 0.3333, 0.4122], ["N", 0.8333, 0.6667, 0.4122], ["N", 0.8333, 0.1667, 0.4122], ["Ga", 0.0, 0.5, 0.3711], ["Ga", 0.1667, 0.8333, 0.3711], ["Ga", 0.0, 0.0, 0.3711], ["Ga", 0.1667, 0.3333, 0.3711], ["Ga", 0.3333, 0.6667, 0.3711], ["Ga", 0.3333, 0.1667, 0.3711], ["Ga", 0.5, 0.5, 0.3711], ["Ga", 0.6667, 0.8333, 0.3711], ["Ga", 0.5, 0.0, 0.3711], ["Ga", 0.6667, 0.3333, 0.3711], ["Ga", 0.8333, 0.6667, 0.3711], ["Ga", 0.8333, 0.1667, 0.3711], ["N", 0.1667, 0.6667, 0.3577], ["N", 0.3333, 1.0, 0.3577], ["N", 0.1667, 0.1667, 0.3577], ["N", 0.3333, 0.5, 0.3577], ["N", 0.5, 0.8333, 0.3577], ["N", 0.5, 0.3333, 0.3577], ["N", 0.6667, 0.6667, 0.3577], ["N", 0.8333, 1.0, 0.3577], ["N", 0.6667, 0.1667, 0.3577], ["N", 0.8333, 0.5, 0.3577], ["N", 0.0, 0.8333, 0.3577], ["N", 1.0, 0.3333, 0.3577], ["H", 0.3333, 1.0, 0.3362], ["H", 0.1667, 0.1667, 0.3362], ["H", 0.3333, 0.5, 0.3362], ["H", 0.5, 0.8333, 0.3362], ["H", 0.6667, 0.6667, 0.3362], ["H", 0.6667, 0.1667, 0.3362], ["H", 0.8333, 0.5, 0.3362], ["H", 0.0, 0.8333, 0.3362], ["H", 1.0, 0.3333, 0.3362], ["Ga", 0.0005, 0.5013, 0.0065], ["Ga", 0.168, 0.8356, 0.9998], ["Ga", 0.0022, 0.9992, 0.9994], ["Ga", 0.1654, 0.3285, 0.9972], ["Ga", 0.329, 0.6641, 0.9968], ["Ga", 0.3367, 0.1672, 0.9988], ["Ga", 0.4937, 0.4998, 0.9978], ["Ga", 0.6638, 0.8345, 0.0041], ["Ga", 0.5049, 0.004, 0.9991], ["Ga", 0.6647, 0.3357, 0.0001], ["Ga", 0.8285, 0.6694, 0.9992], ["Ga", 0.8314, 0.1707, 0.9999], ["N", 0.1669, 0.669, 0.0136], ["N", 0.3359, 0.0012, 0.013], ["N", 0.1677, 0.1645, 0.013], ["N", 0.3278, 0.4977, 0.0124], ["N", 0.493, 0.8323, 0.0133], ["N", 0.4981, 0.3362, 0.013], ["N", 0.6611, 0.6637, 0.0144], ["N", 0.8376, 0.0045, 0.0134], ["N", 0.6664, 0.1701, 0.0145], ["N", 0.8334, 0.5038, 0.0133], ["N", 0.9993, 0.8331, 0.0132], ["N", 0.0023, 0.3343, 0.0133], ["Ga", 0.1691, 0.6689, 0.0548], ["Ga", 0.3344, 0.0011, 0.0539], ["Ga", 0.1672, 0.1666, 0.0538], ["Ga", 0.3328, 0.4997, 0.0533], ["Ga", 0.4976, 0.8331, 0.0542], ["Ga", 0.499, 0.334, 0.0539], ["Ga", 0.6651, 0.6649, 0.0547], ["Ga", 0.8351, 0.0012, 0.0545], ["Ga", 0.6661, 0.1667, 0.0546], ["Ga", 0.8317, 0.5006, 0.0549], ["Ga", 0.9999, 0.8335, 0.0541], ["Ga", 0.001, 0.3318, 0.0547], ["N", 0.0, 0.5, 0.068], ["N", 0.1667, 0.8333, 0.068], ["N", 0.0, 0.0, 0.068], ["N", 0.1667, 0.3333, 0.068], ["N", 0.3333, 0.6667, 0.068], ["N", 0.3333, 0.1667, 0.068], ["N", 0.5, 0.5, 0.068], ["N", 0.6667, 0.8333, 0.068], ["N", 0.5, 0.0, 0.068], ["N", 0.6667, 0.3333, 0.068], ["N", 0.8333, 0.6667, 0.068], ["N", 0.8333, 0.1667, 0.068], ["Ga", 0.0, 0.5, 0.1091], ["Ga", 0.1667, 0.8333, 0.1091], ["Ga", 0.0, 0.0, 0.1091], ["Ga", 0.1667, 0.3333, 0.1091], ["Ga", 0.3333, 0.6667, 0.1091], ["Ga", 0.3333, 0.1667, 0.1091], ["Ga", 0.5, 0.5, 0.1091], ["Ga", 0.6667, 0.8333, 0.1091], ["Ga", 0.5, 0.0, 0.1091], ["Ga", 0.6667, 0.3333, 0.1091], ["Ga", 0.8333, 0.6667, 0.1091], ["Ga", 0.8333, 0.1667, 0.1091], ["N", 0.1667, 0.6667, 0.1225], ["N", 0.3333, 1.0, 0.1225], ["N", 0.1667, 0.1667, 0.1225], ["N", 0.3333, 0.5, 0.1225], ["N", 0.5, 0.8333, 0.1225], ["N", 0.5, 0.3333, 0.1225], ["N", 0.6667, 0.6667, 0.1225], ["N", 0.8333, 1.0, 0.1225], ["N", 0.6667, 0.1667, 0.1225], ["N", 0.8333, 0.5, 0.1225], ["N", 0.0, 0.8333, 0.1225], ["N", 1.0, 0.3333, 0.1225], ["Ga", 0.1667, 0.6667, 0.1636], ["Ga", 0.3333, 1.0, 0.1636], ["Ga", 0.1667, 0.1667, 0.1636], ["Ga", 0.3333, 0.5, 0.1636], ["Ga", 0.5, 0.8333, 0.1636], ["Ga", 0.5, 0.3333, 0.1636], ["Ga", 0.6667, 0.6667, 0.1636], ["Ga", 0.8333, 1.0, 0.1636], ["Ga", 0.6667, 0.1667, 0.1636], ["Ga", 0.8333, 0.5, 0.1636], ["Ga", 0.0, 0.8333, 0.1636], ["Ga", 1.0, 0.3333, 0.1636], ["N", 0.0, 0.5, 0.1771], ["N", 0.1667, 0.8333, 0.1771], ["N", 0.0, 0.0, 0.1771], ["N", 0.1667, 0.3333, 0.1771], ["N", 0.3333, 0.6667, 0.1771], ["N", 0.3333, 0.1667, 0.1771], ["N", 0.5, 0.5, 0.1771], ["N", 0.6667, 0.8333, 0.1771], ["N", 0.5, 0.0, 0.1771], ["N", 0.6667, 0.3333, 0.1771], ["N", 0.8333, 0.6667, 0.1771], ["N", 0.8333, 0.1667, 0.1771], ["Ga", 0.0, 0.5, 0.2182], ["Ga", 0.1667, 0.8333, 0.2182], ["Ga", 0.0, 0.0, 0.2182], ["Ga", 0.1667, 0.3333, 0.2182], ["Ga", 0.3333, 0.6667, 0.2182], ["Ga", 0.3333, 0.1667, 0.2182], ["Ga", 0.5, 0.5, 0.2182], ["Ga", 0.6667, 0.8333, 0.2182], ["Ga", 0.5, 0.0, 0.2182], ["Ga", 0.6667, 0.3333, 0.2182], ["Ga", 0.8333, 0.6667, 0.2182], ["Ga", 0.8333, 0.1667, 0.2182], ["N", 0.1667, 0.6667, 0.2316], ["N", 0.3333, 1.0, 0.2316], ["N", 0.1667, 0.1667, 0.2316], ["N", 0.3333, 0.5, 0.2316], ["N", 0.5, 0.8333, 0.2316], ["N", 0.5, 0.3333, 0.2316], ["N", 0.6667, 0.6667, 0.2316], ["N", 0.8333, 1.0, 0.2316], ["N", 0.6667, 0.1667, 0.2316], ["N", 0.8333, 0.5, 0.2316], ["N", 0.0, 0.8333, 0.2316], ["N", 1.0, 0.3333, 0.2316], ["H", 0.3333, 1.0, 0.2531], ["H", 0.1667, 0.1667, 0.2531], ["H", 0.3333, 0.5, 0.2531], ["H", 0.5, 0.8333, 0.2531], ["H", 0.6667, 0.6667, 0.2531], ["H", 0.6667, 0.1667, 0.2531], ["H", 0.8333, 0.5, 0.2531], ["H", 0.0, 0.8333, 0.2531], ["H", 1.0, 0.3333, 0.2531], ["O", 0.8082, 0.7563, 0.7372], ["O", 0.5239, 0.031, 0.9604], ["O", 0.9955, 0.2958, 0.6899], ["N", 0.6795, 0.8487, 0.6292], ["O", 0.379, 0.3464, 0.8278], ["Nb", 0.3134, 0.9542, 0.7042], ["O", 0.8177, 0.3457, 0.9098], ["Y", 0.9029, 0.6926, 0.7013], ["O", 0.292, 0.6391, 0.9595], ["O", 0.1722, 0.8389, 0.9614], ["N", 0.3999, 0.8455, 0.8081], ["O", 0.6808, 0.3171, 0.629], ["O", 0.1365, 0.093, 0.854], ["Y", 0.7361, 0.8978, 0.8715], ["O", 0.5192, 0.0274, 0.6257], ["O", 0.1213, 0.6615, 0.8478], ["Y", 0.1006, 0.8594, 0.8667], ["Y", 0.5051, 0.8745, 0.6557], ["Y", 0.349, 0.9714, 0.9334], ["O", 0.2465, 0.2871, 0.7478], ["O", 0.6971, 0.5092, 0.7097], ["N", 0.9386, 0.0824, 0.724], ["N", 0.1568, 0.29, 0.958], ["Y", 0.0368, 0.2249, 0.8682], ["O", 0.5065, 0.7563, 0.7396], ["Y", 0.9204, 0.5868, 0.8162], ["O", 0.8344, 0.5187, 0.8598], ["Y", 0.0027, 0.7973, 0.9335], ["Nb", 0.6518, 0.6848, 0.9448], ["O", 0.8696, 0.0436, 0.8391], ["Nb", 0.7129, 0.5915, 0.8729], ["O", 0.0633, 0.2429, 0.8016], ["O", 0.0451, 0.0596, 0.6701], ["N", 0.3215, 0.1296, 0.6327], ["O", 0.611, 0.017, 0.8595], ["N", 0.3382, 0.1596, 0.9582], ["Y", 0.3611, 0.2103, 0.8628], ["Nb", 0.8272, 0.9299, 0.6535], ["O", 0.363, 0.9482, 0.7427], ["O", 0.3286, 0.9911, 0.8547], ["O", 0.8251, 0.3783, 0.7923], ["Y", 0.8511, 0.1914, 0.8092], ["N", 0.0633, 0.9823, 0.7689], ["Nb", 0.5188, 0.523, 0.8183], ["Y", 0.5519, 0.952, 0.7645], ["N", 0.6143, 0.1096, 0.7998], ["N", 0.6717, 0.4957, 0.8107], ["O", 0.6743, 0.8241, 0.9146], ["O", 0.5359, 0.1574, 0.9108], ["Y", 0.2209, 0.4186, 0.7783], ["O", 0.8685, 0.7751, 0.883], ["O", 0.209, 0.5185, 0.7372], ["Y", 0.5814, 0.5349, 0.6691], ["Y", 0.5214, 0.3608, 0.927], ["Y", 0.8329, 0.0127, 0.9398], ["O", 0.9821, 0.5735, 0.6753], ["O", 0.0888, 0.7171, 0.9029], ["Y", 0.6937, 0.2662, 0.8718], ["O", 0.7209, 0.9763, 0.68], ["O", 0.7362, 0.2496, 0.6836], ["O", 0.1173, 0.5866, 0.7919], ["Nb", 0.1925, 0.1573, 0.9386], ["N", 0.8101, 0.6879, 0.9604], ["N", 0.612, 0.656, 0.8512], ["N", 0.4371, 0.5452, 0.7008], ["N", 0.8211, 0.183, 0.961], ["O", 0.0101, 0.9947, 0.9583], ["O", 0.9763, 0.9462, 0.625], ["O", 0.1435, 0.4262, 0.8938], ["O", 0.532, 0.2162, 0.8346], ["Nb", 0.897, 0.9465, 0.7526], ["O", 0.3137, 0.5467, 0.822], ["Nb", 0.6289, 0.3032, 0.7951], ["O", 0.4711, 0.5478, 0.7805], ["O", 0.7917, 0.9752, 0.7805], ["Nb", 0.8119, 0.1402, 0.7066], ["Nb", 0.4876, 0.0098, 0.8317], ["O", 0.0505, 0.5229, 0.6272], ["Y", 0.1494, 0.2346, 0.7061], ["N", 0.1317, 0.8525, 0.681], ["Nb", 0.2478, 0.6682, 0.8196], ["Y", 0.293, 0.1243, 0.756], ["Y", 0.0157, 0.0127, 0.8146], ["Nb", 0.6979, 0.2225, 0.941], ["O", 0.6575, 0.5782, 0.9117], ["N", 0.4727, 0.0468, 0.6796], ["N", 0.4878, 0.5159, 0.9572], ["Y", 0.5855, 0.5831, 0.741], ["O", 0.7998, 0.7567, 0.6707], ["O", 0.3254, 0.7132, 0.6297], ["N", 0.6979, 0.1336, 0.7351], ["O", 0.3055, 0.2886, 0.9083], ["O", 0.5071, 0.5062, 0.6284], ["Y", 0.6043, 0.2716, 0.7151], ["Nb", 0.1519, 0.6952, 0.6553], ["Y", 0.9012, 0.3471, 0.6545], ["O", 0.6642, 0.8429, 0.966], ["O", 0.9008, 0.3098, 0.8518], ["Y", 0.0113, 0.5106, 0.8855], ["O", 0.9885, 0.8052, 0.8259], ["N", 0.1351, 0.8208, 0.628], ["Y", 0.2732, 0.4807, 0.9323], ["N", 0.534, 0.2891, 0.7615], ["N", 0.2849, 0.1063, 0.7091], ["N", 0.6664, 0.3449, 0.9608], ["O", 0.5151, 0.3144, 0.6747], ["O", 0.573, 0.3814, 0.8792], ["Nb", 0.5061, 0.1789, 0.6499], ["O", 0.8987, 0.0784, 0.8977], ["Nb", 0.1439, 0.9805, 0.6509], ["O", 0.8758, 0.1617, 0.6295], ["O", 0.1692, 0.9958, 0.9118], ["N", 0.3053, 0.7457, 0.6857], ["Nb", 0.3531, 0.644, 0.7153]]}, "definitions": "The barrier for holes is the channel's valence edge less the insulator's, and that for electrons is the insulator's conduction edge less the channel's. By our own rule, the glass's valence edge passes over one filled level for every 20 anions, which in oxides usually puts it 0.2 to 0.7 eV under the highest, and with nitrogen can put it further. Its conduction edge passes over up to as many empty levels that are spread over fewer than ten atoms.", "run_times": ["r²SCAN and HSE06 on the channel's crystal (4 atoms): 11 s on 16 vCPUs (Intel Xeon).", "melt, quench and vibrations of the glass with PET-MAD, 6 runs (106 atoms): 1,191 to 1,724 s each on 4 vCPUs (Intel Xeon).", "r²SCAN relaxation of the glass in the DFT code, 6 runs (106 atoms): 295 to 851 s each on 16 vCPUs (AMD EPYC, Intel Xeon).", "levels of the glass in the DFT code, once with HSE06 and twice with dielectric-dependent PBE0, 6 runs (106 atoms): 258 to 482 s each on 16 vCPUs (AMD EPYC, Intel Xeon).", "melt and quench of the insulator on the channel with PET-MAD, 10 runs (282 atoms): 883 to 2,421 s each on 16 vCPUs (AMD EPYC, Intel Xeon).", "r²SCAN relaxation of the stack in the DFT code, 10 runs (372 atoms): 315 to 1,817 s each on 16 vCPUs (AMD EPYC, Intel Xeon)."]}